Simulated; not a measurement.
{"molecule": "GaH3(NH3)", "what": "The cross section and rate for the ionisation of amminetrihydridogallium by electrons, with its polarisability, in the gas", "formula": "H6GaN", "ligands": {"NH3": "ammine"}, "about": "Each species is calculated as one molecule in vacuum, in its lowest form found. Molecules are chosen to fill series, and some have never been made.", "series": ["The ions of MH3(NH3), in the gas", "The ions of Ga(NH3)X3, in the gas", "The ions of GaH3L (L neutral), in the gas", "The ions of GaHₙ(NH3), in the gas"], "method": {"structure": "The lowest form found of the neutral, a singlet, from starts that the learned potential OrbMol-v2 proposed. It was relaxed in ωB97X-D3(BJ), in PySCF.", "cross_section": "The binary-encounter-Bethe (BEB) model of Kim and Rudd (Phys. Rev. A 50, 3954), a formula with no fitted constant, on the binding and kinetic energies of Hartree–Fock orbitals from PySCF 2.15.1. Those are in def2-TZVP. The level with the largest share (100%) of the orbital that ωB97X-D3(BJ)'s ion lacks is moved to ωB97M-V's vertical ionisation energy, as is any that lies above that, and the others keep Hartree–Fock's energies, which are often too deep. The rates depend strongly on those levels, so they're rougher than the peak. It's the total over all the ions that a collision gives, but leaves out excitation followed by autoionisation. Orbitals of like energies are listed together. Atoms beyond Ne have that basis uncontracted, and SBKJC core potentials, after Huo and Kim (Chem. Phys. Lett. 319, 576). Ionisation from those cores is left out.", "on_G₀W₀'s_levels": "The same sum, on ωB97X-D3(BJ)'s orbitals in that basis, with their binding energies from PySCF's G₀W₀ (density-fitted, by analytic continuation), and with no level moved. Each estimates a band of the photoelectron spectrum, without spin–orbit coupling, though beyond about 20 eV a real band often breaks up into satellites. Levels that DFT puts deeper than 40 eV only keep DFT's energies, and are marked so. A level's make-up is Löwdin's, in the free atoms' orbitals.", "dipole_and_polarisability": "ωB97M-V without its VV10 term, in PySCF, with all electrons in x2c-TZVPPall and diffuse functions. The polarisability is the electronic part alone, from the dipole in small static fields."}, "checks_against_measurements": ["On 13 measured peak cross sections of main-group molecules (etchants, CO2 and halides of Si, Ga, Ge and Sn), BEB on Hartree–Fock's levels is off by a mean of 1.54 Å² (20.6%), and it misses the limits that were set beforehand (20% in values, 50% in their differences, and 85% of those with the right sign). Its mean signed error is -9.8%, and its largest is 3.71 Å². Its differences between related molecules are 38% off, and 10 of the 11 that are clearly not zero have the right sign. On those 13, BEB on G₀W₀'s levels is off by 22.7%, and misses the limits too. On 7 more (alcohols, oxides of nitrogen and C2H2), which are too few to judge, the two are off by 12.5% and 20.6%, or 16.1% and 19.5% with a rough value for SiMe4.", "The rates, and the cross sections away from the peak, aren't checked.", "On 240 measured photoelectron bands up to 20 eV, of 50 small closed-shell molecules with no metal (matched in order), G₀W₀ is off by a mean of 0.24 eV (1.6%) and at most 1.0 eV, which passes the limit of 3% that was set beforehand. On 58 measured first bands of closed shells, many with heavy atoms, G₀W₀ is off by a mean of 0.15 eV (1.3%) and at most 0.5 eV, which passes the limit of 3% that was set beforehand. Radicals' aren't checked.", "On 16 measured polarisabilities (of hydrides, halides, three metallocenes and OsO4), ωB97M-V is off by a mean of 0.31 Å³ (3.6%), which passes the limit of 6% that was set beforehand, as do its trends. It had no case like this one, so this counts as unchecked."], "vertical_ionisation_energy_eV": {"ωB97M-V": 10.02, "PBE0-D3(BJ)": 9.8, "r²SCAN-D4": 9.72, "B2GP-PLYP-D3(BJ)": 9.95, "CCSD(T)": 10.07}, "Hartree–Fock_orbitals_[binding_eV,kinetic_eV,electrons]": [[10.5, 20.5, 4, "moved to the ionisation energy"], [13.1, 36.2, 2], [16.8, 25.7, 2], [19.4, 36.6, 4], [30.5, 349.4, 10], [33.4, 55.1, 2], [121.7, 166.8, 6], [177.7, 88.6, 2], [425.2, 601.8, 2]], "BEB_cross_section_Å²": {"12 eV": 0.672, "15 eV": 1.73, "20 eV": 3.29, "30 eV": 5.52, "50 eV": 7.22, "70 eV": 7.52, "100 eV": 7.26, "200 eV": 5.81, "500 eV": 3.57, "1000 eV": 2.24}, "its_peak": {"eV": 70, "Å²": 7.52}, "BEB_rate_coefficient_for_Maxwellian_electrons_m³_per_s": {"kT = 2 eV": {"value": 3e-16, "with_the_methods'_highest_and_lowest_ionisation_energies": [2.9e-16, 3.6e-16]}, "kT = 3 eV": {"value": 2.2e-15, "with_the_methods'_highest_and_lowest_ionisation_energies": [2.2e-15, 2.5e-15]}, "kT = 5 eV": {"value": 1.3e-14, "with_the_methods'_highest_and_lowest_ionisation_energies": [1.2e-14, 1.4e-14]}, "kT = 10 eV": {"value": 5.8e-14, "with_the_methods'_highest_and_lowest_ionisation_energies": [5.8e-14, 6.2e-14]}}, "on_G₀W₀'s_levels": {"G₀W₀_levels_[binding_eV,kinetic_eV,electrons,make-up]": [[10.2, 22.7, 4, "62% H 1s, 34% Ga 4p"], [12.3, 42.1, 2, "48% N 2p, 26% H 1s"], [15.7, 24.1, 2, "37% Ga 4s, 35% N 2p"], [18.5, 37.8, 4, "66% N 2p, 31% H 1s"], [24.9, 351.2, 10, "99% Ga 3d"], [29.7, 51.2, 2, "60% N 2s, 34% H 1s"], [103.9, 165.7, 6, "100% Ga 3p", "DFT's"], [154.7, 87.9, 2, "99% Ga 3s", "DFT's"], [393.8, 601.4, 2, "100% N 1s", "DFT's"]], "BEB_cross_section_Å²": {"12 eV": 0.573, "15 eV": 1.64, "20 eV": 3.29, "30 eV": 5.64, "50 eV": 7.51, "70 eV": 7.87, "100 eV": 7.64, "200 eV": 6.19, "500 eV": 3.85, "1000 eV": 2.44}, "its_peak": {"eV": 72, "Å²": 7.87}, "BEB_rate_coefficient_for_Maxwellian_electrons_m³_per_s": {"kT = 2 eV": 2.7e-16, "kT = 3 eV": 2.1e-15, "kT = 5 eV": 1.2e-14, "kT = 10 eV": 5.9e-14}, "agreement": "Its first level, at 10.17 eV, is 1% above ωB97M-V's vertical ionisation energy without its spin–orbit shift. Its peak is 5% above that on Hartree–Fock's levels, and its rate at kT = 3 eV is 5% below theirs."}, "in_ωB97M-V": {"dipole_moment_D": 4.92, "mean_polarisability_Å³": 7.1}, "atoms_in_ωB97X-D3(BJ)_Å": "Ga 0.000 0.000 0.000; H 1.150 -0.971 -0.481; H -0.904 0.679 -1.103; H -0.635 -0.254 1.424; N 1.219 1.705 0.499; H 1.890 1.464 1.220; H 1.728 2.029 -0.315; H 0.643 2.467 0.841", "run_times": ["ωB97X-D3(BJ) relaxations of a neutral species, with its vibrations, and its single points in four functionals and with spin–orbit coupling, and its ions at that structure, its Hartree–Fock orbitals and its dipole in small fields, in PySCF (8 atoms): 195 s on 4 vCPUs (AMD EPYC).", "ωB97X-D3(BJ) single points of a neutral and its cation, with the neutral's Hartree–Fock orbitals and G0W0 levels, in PySCF (8 atoms): 30 s on 4 vCPUs (AMD EPYC)."]}